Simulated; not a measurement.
{"formula": "TlIn2NpBr6", "space_group": "R3", "property": "magnetic ground state among collinear orders", "method": {"name": "r²SCAN+rVV10", "program": "dft", "known_error": "On compounds of Ce, Yb and the actinides in our tests, it told rightly whether a magnet has a net moment or is an antiferromagnet in 29 of 41, and gave moments to 30 of 43 that have no magnetic order."}, "notes": ["The moments are spins alone, and a site's is that within a sphere whose radius is about 0.4 of its atom's shortest bond.", "The values with spin–orbit coupling rest on a further run, with no atom moved and the spins started along c. All the others leave it out. A small change in an actinide's spin doesn't show that the coupling matters little.", "A partly filled 5f shell has several states in r²SCAN, and a calculation can end in one that is up to 0.1 eV per atom above the lowest, with another gap and another ranking of the magnetic orders.", "The moments on neptunium are the spins alone, without the orbital moment, which opposes the spin and is usually as large or larger. The real moments on neptunium, and their order, may be quite different, or they may vanish.", "r²SCAN puts the filled 5f levels of neptunium too high and the empty ones too low, so the real gap may be much wider than r²SCAN's, as it was by 1.5 to 2 eV in our tests of three dioxides.", "With spin–orbit coupling a gap in r²SCAN+rVV10 is usually too narrow, so it needn't be nearer the real one than the gap without."], "caution": "Some of these results are doubtful; see the notes after them.", "values": {"magnetic_order": "ferromagnetic", "kind_of_order_is_decided_in_this_method": false, "net_moment_μB_per_formula_unit": 4.0, "magnetisation_T": 0.13, "site_moments_μB": {"Np": 3.75}, "with_spin_orbit": {"sizes_of_spin_moments_μB": {"Np": 3.62}, "net_spin_moment_μB_per_formula_unit": 3.88}, "without_it_on_the_same_k_points": {"sizes_of_spin_moments_μB": {"Np": 3.75}, "net_spin_moment_μB_per_formula_unit": 4.0}, "list_of_orders": [{"order": "parallel spins", "energy_meV_per_magnetic_atom": 0}, {"order": "spins opposed in all of the Np–Np pairs at 7.63 Å", "energy_meV_per_magnetic_atom": 0.2}, {"order": "spins opposed in 2/3 of the Np–Np pairs at 7.63 Å", "energy_meV_per_magnetic_atom": 0.6}, {"order": "spins opposed in 1/3 of the Np–Np pairs at 7.63 Å", "energy_meV_per_magnetic_atom": 1.5}]}, "structure": {"cell": {"a": 8.341, "c": 17.766}, "sites": [["Tl", "3a", 0, 0, 0], ["In", "3a", 0, 0, 0.2468], ["In", "3a", 0, 0, 0.7715], ["Np", "3a", 0, 0, 0.5341], ["Br", "9b", -0.0076, 0.7373, 0.6439], ["Br", "9b", 0.0686, 0.3302, 0.126]], "relaxed_in": "r²SCAN+rVV10", "starting_structure": "a calculated one from the Alexandria database"}, "ground_state": {"method": "r²SCAN+rVV10", "program": "dft", "energy_above_hull_meV_per_atom": 81}, "notes_on_the_results": {"notes": ["By their coarse meshes of k-points, the list's energies can be several meV off.", "The crystal's relaxation moved far from the starting structure.", "The magnetic order is undecided, since the lowest states are too close to rank with confidence. One of them has opposed spins and no net moment, and the values are for another. The spins lie 7.6 Å or more apart and hardly couple, so they would be paramagnetic at all but the lowest temperatures.", "This is the lowest state found from eight collinear starts. The list's distances and energies, per Np, are from rougher runs with fewer k-points, on the structure relaxed from parallel spins. With the full k-points, and relaxed only where that promised a gain, the best other state lies 0.2 meV per Np higher."]}}